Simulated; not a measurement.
{"formula": "TmCo4B", "space_group": "P6/mmm", "property": "surface energy and work function", "of": {"face": "(0 0 0 1)", "terminations": ["TmCo2, with 3 Co at 1.93 Å beneath it as cut", "3 Co, with TmB2 at 1.45 Å beneath it as cut"]}, "method": {"name": "r²SCAN on a slab", "program": "our DFT code", "known_error": "In our r²SCAN tests on four faces of Fe and Ni, work functions were 0.25 to 1.0 eV too low, and Fe's mean surface energy matched measurement; other magnets' are untested."}, "notes": ["The slab was started in the crystal's magnetic order, and no other was tried at the face.", "The surface stress is rough: in our test on one face of a metal, it went from 0.8 to 1.9 N/m with the mesh and the thickness.", "The moments are sizes, for each element's outermost atoms, however deep those lie. Each is within a sphere whose radius is about 0.4 of its atom's shortest bond, so a change in that bond at the face changes the value by that alone.", "The cut breaks 28.1 Co–Co (2.39 to 2.41 Å), 28.1 Tm–Co (3.14 to 3.15 Å) and 4.7 Tm–Tm (3.37 Å) bonds per nm², for the two new faces together.", "The slab's two sides differ, so its energy and stress are their means, and any pair of numbers is in the order of the terminations.", "The slab is bare and stoichiometric. A learned potential (PET-OMat) chose its cut and starting positions, from which r²SCAN relaxed it, with its middle held. A reconstruction may have been missed, and no other thickness was tried.", "The remaining notes are on the crystal's structure and ground state.", "Tm is calculated as trivalent, with its 4f electrons held in the core, so their moment and levels are left out. Its PAW file is pslibrary's, regenerated with an added f projector that was set by agreement with VASP.", "r²SCAN puts the magnetic metals Cr, Fe and Co too low in energy beside many of their compounds, so one that has been made can seem unstable, most of all where that element is among its competing phases.", "r²SCAN can give a metal moments that are too large, or that the real one lacks, and can choose the wrong order."], "caution": "The crystal's structure or ground state is in some doubt; see the notes after the results.", "values": {"mean_surface_energy_J_per_m2": 2.25, "work_function_eV": [4.03, 4.53], "mean_tensile_surface_stress_averaged_over_directions_N_per_m": 0.6, "outer_atoms_move_out_from_slab_middle_A": [{"Tm": -0.1, "Co": -0.02}, {"Co": -0.05}], "moment_within_spheres_of_topmost_atoms_μB": [{"Co": 1.92}, {"Co": 1.26}], "their_moment_within_spheres_in_the_crystal_μB": [{"Co": 1.91}, {"Co": 1.14}]}, "structure": {"cell": {"a": 4.97, "c": 6.744}, "sites": [["Tm", "1a", 0, 0, 0], ["Tm", "1b", 0, 0, 0.5], ["Co", "2c", "1/3", "2/3", 0], ["Co", "6i", 0.5, 0, 0.2856], ["B", "2d", "1/3", "2/3", 0.5]], "relaxed_in": "r²SCAN", "starting_structure": "a calculated one from the Materials Project", "slab": {"atoms": 24, "thickness_A": 13.5, "surface_cell": {"a": 4.94, "b": 4.94, "gamma": 118.7}}}, "ground_state": {"method": "r²SCAN", "program": "our DFT code", "energy_above_hull_meV_per_atom": 46, "magnetic_order_without_4f_moments": "ferromagnetic", "kind_of_order_is_decided_in_this_method": false}, "notes_on_the_results": {"notes": ["The remaining notes are on the crystal's structure and ground state.", "The magnetic order is undecided, since no other order was obtained on this structure.", "A distortion to a lower symmetry strains the crystal by up to 1.3% and shifts atoms by up to 0.04 Å, which is averaged out in the structure that is given."]}, "run_times": {"this_property": ["The learned potential PET-OMat, first guess at the structure, which DFT may not use (12 atoms): 9 s on 4 vCPUs (AMD EPYC).", "The learned potential PET-OMat, screening and relaxations of candidate slabs, 3 runs (at most 96 atoms): from 83 s (1 face) to 3.8 min (12 faces) on 16 vCPUs, summing to 6.9 min.", "Our DFT code, r²SCAN relaxation in a fixed cell, 4 runs (spin-polarised, cell with vacuum): from 90 s (24 atoms, 64 k-points, 5 steps) to 9.1 min (72 atoms, 24 k-points, 5 steps) on 16 vCPUs (AMD EPYC), summing to 22 min.", "Our DFT code, r²SCAN single point, 8 runs (spin-polarised): from 37 s (12 atoms, 1,210 k-points) to 10 min (72 atoms, 44 k-points, cell with vacuum) on 16 vCPUs (AMD EPYC), summing to 33 min.", "Together these used 16 vCPU-hours.", "These runs were for 4 cuts of its faces together."]}}